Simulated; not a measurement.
{"formula": "CuSO4", "space_group": "Pnma", "property": "the electronic and static permittivities, Born charges and optical vibrations at Γ", "method": {"name": "the dielectric response, starting from the crystal as relaxed in r²SCAN+D4", "program": "our DFT code", "run_in": "r²SCAN+D4, with HSE06's ε∞", "as_run": ["Our DFT code calculated the vibrations at Γ and the Born charges in r²SCAN+D4, from the forces and the Berry phases with atoms moved, for the relaxed crystal, in its magnetic order. Perturbation theory here doesn't take that functional with spin, so the electronic permittivity is HSE06's, on the same structure. In our tests HSE06's electronic permittivity was 5% below the measured one in MnO, and 7 to 25% below PBEsol+U's in four oxides."], "by_quantity": ["birefringence: HSE06, on the structure from r²SCAN+D4, of the electrons alone, at long wavelengths; in size", "electronic permittivity: HSE06, on the structure from r²SCAN+D4", "refractive index: HSE06, on the structure from r²SCAN+D4, of the electrons alone, at long wavelengths"], "in_general": "Perturbation theory gives the electronic permittivity and, except in most magnets, the Born charges. Where it can't take the ground state's functional, another stands in. Harmonic vibrations give the ions' part. Against measurements, r²SCAN's electronic permittivity was typically 5% off (HSE06's 2%), at worst 31% high or 66% low, and the top frequency 3%. Across 120 crystals, r²SCAN's static permittivity was typically 4% off below 20, and 21% above. Our DFT code gives the electrons' response and force constants. A repeat uses VASP. Our own scripts take slopes where runs give only forces or Berry phases, impose symmetry and sum rules, find the modes, and apply Gonze and Lee's formulas."}, "notes": ["Our DFT code calculated the vibrations at Γ and the Born charges in r²SCAN+D4, from the forces and the Berry phases with atoms moved, for the relaxed crystal, in its magnetic order. Perturbation theory here doesn't take that functional with spin, so the electronic permittivity is HSE06's, on the same structure. In our tests HSE06's electronic permittivity was 5% below the measured one in MnO, and 7 to 25% below PBEsol+U's in four oxides."], "values": {"electronic_permittivity": "3.02 (in HSE06, on the structure from r²SCAN+D4)", "static_permittivity": 7.1, "refractive_index": "1.737 (in HSE06, on the structure from r²SCAN+D4)", "birefringence": "0.02 (in HSE06, on the structure from r²SCAN+D4)", "lowest_optical_vibration_at_Γ_in_cm⁻¹": "80 (in r²SCAN+D4)", "highest_vibration_at_Γ_without_the_longitudinal_shift_in_cm⁻¹": "1194 (in r²SCAN+D4)", "highest_vibration_at_Γ_with_the_longitudinal_shift_in_cm⁻¹": 1296}, "structure": {"cell": {"a": 8.377, "b": 6.623, "c": 4.838}, "sites": [["Cu", "4a", 0, 0, 0], ["S", "4c", 0.1836, 0.25, 0.4504], ["O", "4c", 0.1327, 0.25, 0.7374], ["O", "4c", 0.3659, 0.25, 0.4319], ["O", "8d", 0.132, 0.064, 0.3103]], "relaxed_in": "r²SCAN+D4", "starting_structure": "a measured one from the Crystallography Open Database"}, "notes_on_the_results": {"notes": ["Electronic permittivity ε∞, with the ions held: 3.04 along a, 3.03 along b and 2.97 along c, with a mean of 3.02. Well below the gap and above the vibrations, the mean gives a refractive index of 1.737, and the birefringence is 0.020.", "Born charges in e, as means over directions: Cu +2.31 (principal values +1.97, +2.34 and +2.61), S +4.16 (principal values +3.81, +3.92 and +4.74), O1 −1.57 (principal values −2.57, −1.18 and −0.96), O2 −1.72 (principal values −3.00, −1.35 and −0.80), O3 −1.59 (principal values −2.97, −0.94 and −0.86).", "Static permittivity, with the ions free and the cell held: 7.84 along a, 6.82 along b and 6.57 along c, with a mean of 7.07. Of the 4.06 that the ions add to the mean, 0.60 comes from the vibration at 145 cm⁻¹ (kinetic energy 59% Cu and 35% O) and 0.49 from that at 160 cm⁻¹ (81% Cu and 16% O). The lowest vibration that adds 0.1 or more is at 87 cm⁻¹ (93% Cu), and adds 0.30. The polar vibrations' mean frequency, weighted by what each adds and taken over inverse squares, is 179 cm⁻¹. That leaves out those under 87 cm⁻¹, which together add only 0.08.", "Optical vibrations at Γ, without the longitudinal shift, run from 80 to 1194 cm⁻¹, and number 69. The lowest one's kinetic energy is 44% O, 42% Cu and 14% S, and the highest one's 56% O and 44% S. With the field that a long polar wave brings, the highest frequency in any direction is 1296 cm⁻¹.", "For comparison, the crystal was relaxed again and calculated wholly in PBEsol, with a U of 7 eV on Cu, without dispersion forces. Its volume there is 1.5% larger. That gives a mean electronic permittivity of 3.76 and a static one of 8.65, with the lowest vibration at 63 cm⁻¹."]}, "run_times": {"this_calculation": ["Our DFT code, r²SCAN+D4 finite-difference Γ-point phonons with their ground state (24 atoms, 90 k-points, spin-polarised): 33 min on 16 vCPUs (Intel Xeon).", "Our DFT code, r²SCAN+D4 single point with Berry-phase polarisation, 22 runs (24 atoms, 240 k-points, spin-polarised): 2.2 to 5.6 min each on 16 vCPUs, summing to 80 min.", "Our DFT code, HSE06 single point (24 atoms, 36 k-points, spin-polarised): 5.0 min on 16 vCPUs (Intel Xeon).", "Our DFT code, HSE06 DFPT permittivity and Born charges with their ground state (24 atoms, 36 k-points, spin-polarised): 17 min on 32 vCPUs (Intel Xeon).", "Our DFT code, PBEsol+U single point, 4 runs (24 atoms, spin-polarised): from 9 s (24 k-points, light settings) to 28 s (36 k-points) on 4 vCPUs (AMD EPYC), summing to 68 s.", "Our DFT code, PBEsol+U single point (24 atoms, 144 k-points, spin-polarised): 37 s on 16 vCPUs (Intel Xeon).", "Our DFT code, PBEsol+U search for the lowest filling of the orbitals, 2 runs (24 atoms, 12 k-points, spin-polarised, light settings): 6 to 34 s each on 4 vCPUs (AMD EPYC).", "Our DFT code, PBEsol+U relaxation (24 atoms, 36 k-points, spin-polarised, 7 steps): 63 s on 16 vCPUs (Intel Xeon).", "Our DFT code, PBEsol+U single point with band energies, 3 runs (24 atoms, 144 k-points, spin-polarised): from 19 s (bands at 10 k-points) to 45 s (bands at 37 k-points) on 16 vCPUs, summing to 95 s.", "Our DFT code, PBEsol+U DFPT Γ-point phonons, permittivity and Born charges with their ground state (24 atoms, 60 k-points, 240-point k-mesh for the field's response in a reduced basis, spin-polarised): 62 min on 16 vCPUs (Intel Xeon).", "Together these used 58 vCPU-hours."]}}